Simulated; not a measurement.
{"formula": "CuAuSe4", "space_group": "P2_1/m", "property": "point defect", "of": {"defect": "Au vacancy"}, "method": {"name": "r²SCAN supercell at one k-point, searched from several starting structures in PBEsol, corrected for its size, and set against HSE06's band edges", "program": "VASP 6.6.1, with our DFT code for the band edges and the permittivity, and pydefect 0.10.1 for the correction"}, "notes": ["Charges from +3 to −3 were calculated, in a supercell of 48 atoms whose images lie 11.0 Å apart. There, at one mean-value k-point, away from Γ, VASP relaxed 22 defect structures with PBEsol, and then, with r²SCAN, the best at each charge that the defect held. A relaxation stops, often at its first step in the second functional, once it is predicted to gain under 4 meV more in the first or 8 meV in the second, and that gain is counted. One that runs out of steps may have up to 50 meV left. The size correction (after Kumagai and Oba) uses a static permittivity of 12 to 22 by axis.", "The remaining notes are on the crystal's structure and ground state.", "r²SCAN puts Cu's and Ag's filled d levels too high, so such a compound's gap is typically 0.6 to 1.1 eV too narrow, and can close."], "caution": "Some of these results are doubtful; see the notes after them.", "values": {"host_band_gap_eV": 0.48, "stable_charges": null, "transition_levels": [{"charges": "0/-1", "above_valence_band_eV": null, "below_conduction_band_eV": null}], "formation_energy_with_fermi_level_at_valence_band_top_eV": {"0": null, "-1": 1.82, "-2": null}, "formation_energy_with_fermi_level_in_mid_gap_eV": null, "growth_for_these_energies": {"favours_the_defect": "most", "chemical_potentials_from_elements_at_0_K_eV": {"Au": -0.29}, "in_equilibrium_with": ["elemental Se", "solid CuSe from our own calculations"]}, "opposite_growth": {"chemical_potentials_from_elements_at_0_K_eV": {"Au": -0.25}, "in_equilibrium_with": ["solid AuSe from the Materials Project", "solid CuSe from our own calculations"], "adds_to_formation_energy_eV": 0.04}}, "structure": {"cell": {"a": 4.488, "b": 7.453, "c": 8.124, "beta": 93.62}, "sites": [["Cu", "2e", 0.4605, 0.25, 0.3385], ["Au", "2a", 0, 0, 0], ["Se", "2e", 0.5676, 0.25, 0.632], ["Se", "2e", 0.6541, 0.25, 0.0675], ["Se", "4f", 0.1038, 0.4995, 0.3054]], "relaxed_in": "r²SCAN", "starting_structure": "a measured one from the Crystallography Open Database"}, "ground_state": {"method": "r²SCAN", "program": "our DFT code", "energy_above_hull_meV_per_atom": 0, "magnetic_order": "none"}, "notes_on_the_results": {"notes": ["Aligned by the mean electrostatic potential, HSE06's valence-band top lies 0.36 eV below r²SCAN's, and its conduction-band bottom 0.02 eV above r²SCAN's, whose gap is 0.10 eV with the supercell's settings. These values leave out spin–orbit coupling, which widens the ground state's gap by 0.02 eV. Unless it is said below, a deep level stays put while those edges move, so its depth changes by that edge's shift.", "It isn't known whether the defect can turn positive.", "At a charge of −1, its 4 nearest Se (at first 2.50 Å away) move about 0.35 Å inwards, and 4 atoms have between them formed 2 Se–Se bonds of 2.65 Å.", "At a charge of +1 it or the atoms near it can rearrange, but the best such structure that was found seems to miss being stable by 0.17 eV (which isn't settled) where it comes nearest: its 4 nearest Se (at first 2.50 Å away) move by up to 0.2 Å outwards and 0.5 Å inwards, and 4 atoms have between them formed 2 Se–Se bonds of 2.46 Å.", "This method gives each carrier all of its band edge's move from r²SCAN to HSE06, or none of it, though a carrier may really take a part. Carriers in a wide orbital are given all of it, which raises the calculated state by 0.7 eV at a charge of +1, and may be too much. So the energy at a charge of +1 turns on that, and isn't settled. That leaves the list of stable charges and the level (0/−1) unsettled.", "The charge +1 would be stable if its energy weren't taken to move with the valence-band top from r²SCAN to HSE06. In our runs HSE06 gave about two thirds of such defects a positive charge, so any level near that band may be wrong, and +1 may be stable. The hole at a charge of 0 may then be deep, so that charge's energy and levels aren't settled. That charge may be the lowest in mid-gap, so the energy there isn't settled.", "These numbers aren't settled, and are only for information. With the Fermi level at the valence-band top, the formation energy came out at 1.96 eV at a charge of +1 and 1.79 eV at 0. Counted from the valence-band top, the runs put the level (0/−1) at 0.03 eV. In mid-gap the formation energy came out at 1.58 eV.", "With the Fermi level at the valence-band top, the formation energy is 3.86 eV at a charge of −3. By these runs that charge is never stable, and in a larger cell the defect may not keep it.", "Separate calculations, on this crystal or similar ones, suggest that, at a charge of −2 or −3, the vacancy may have a lower structure than this search found, in which an atom of another element has left its own site for the empty one. So the values that this is estimated to change most aren't given, and others may be off by some tenths of an eV. The other values and notes are for the structures that were found, which may persist behind a barrier that wasn't calculated."], "on_the_method": {"known_error": "This sort of defect wasn't checked systematically, but donors' levels deeper than 0.1 eV were 0.4 eV from measured ones on average, and anion vacancies' 0.6 eV; formation energies were 0.5 eV off for Schottky and Frenkel pairs, nearly all in halides, and a like calculation of neutral oxygen vacancies was 0.8 eV off."}}, "run_times": {"this_property": ["Our DFT code, r²SCAN single point (12 atoms, 45 k-points): 13 s on 4 vCPUs (Intel Xeon).", "Our DFT code, HSE06 single point with band energies (12 atoms, 54 k-points, bands at 8 k-points): 5.4 min on 16 vCPUs (Intel Xeon).", "Our DFT code, HSE06 single point (12 atoms, 54 k-points): 2.1 min on 16 vCPUs (Intel Xeon).", "Our DFT code, r²SCAN single point with band energies (12 atoms, 72 k-points, bands at 4 k-points): 19 s on 4 vCPUs (Intel Xeon).", "Our DFT code, r²SCAN DFPT Γ-point phonons, permittivity and Born charges with their ground state (12 atoms, 160 k-points, further k-points of its own for the field's response): 6.1 min on 16 vCPUs (AMD EPYC).", "pydefect, finite-size charge corrections, 22 runs: 1 to 3 s each on 4 vCPUs, summing to 45 s.", "Its runs, timed or not, include those on the perfect crystal, and any on an element, but not those behind its hull of competing phases."]}}